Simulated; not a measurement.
{"formula": "Ba2SeS", "space_group": "I4_1/amd", "property": "electric field gradients and quadrupole couplings", "method": {"name": "r²SCAN+rVV10", "program": "dft", "known_error": "In our tests on 74 crystals, 83 quadrupole couplings of various elements lay typically 10% from the measured ones, and within 25% four times in five, though small ones can be far off."}, "notes": ["The gradients are for atoms at rest. Vzz is the tensor's principal value of largest size. A coupling is the size of eQVzz/h, for the isotope's tabulated quadrupole moment Q (Stone, IAEA, INDC(NDS)-0833, 2021).", "The remaining notes are on the crystal's structure and ground state.", "The gap in r²SCAN+rVV10 is typically 20 to 30% too narrow, by our tests."], "values": {"sites": {"Ba": {"Vzz_1e21_V_per_m2": 1.53, "asymmetry": 0.6, "isotope": "137Ba", "quadrupole_coupling_size_MHz": 8.74, "highest_NQR_line_MHz": 4.63}, "Se": {"Vzz_1e21_V_per_m2": 0.97, "asymmetry": 0.0}, "S": {"Vzz_1e21_V_per_m2": -0.6, "asymmetry": 0.0, "Vzz_axis": "along c (towards a neighbouring Ba)", "isotope": "33S", "quadrupole_coupling_size_MHz": 1.01, "highest_NQR_line_MHz": 0.505}}}, "structure": {"origin_choice": 2, "cell": {"a": 6.506, "c": 12.989}, "sites": [["Ba", "8e", 0, 0.25, 0.1301], ["Se", "4a", 0, 0.75, 0.125], ["S", "4b", 0, 0.25, 0.375]], "relaxed_in": "r²SCAN+rVV10", "starting_structure": "a calculated one from the Alexandria database"}, "ground_state": {"method": "r²SCAN+rVV10", "program": "dft", "energy_above_hull_meV_per_atom": 7, "magnetic_order": "none"}, "notes_on_the_results": {"notes": ["By Löwdin's projections, S's p orbital along the axis of Vzz holds 1.62 electrons, and the two across it 1.62 each on average. These counts move charge from anions to cations, so they compare only between sites with like neighbours, and to about 0.03 electron. In our tests an imbalance of under 0.2 electron followed the gradient poorly."]}, "run_times": {"this_property": ["r²SCAN+rVV10 single point with electric field gradients (8 atoms, 147 k-points): 15 s on 4 vCPUs (AMD EPYC).", "r²SCAN+rVV10 single point (8 atoms, 147 k-points): 18 s on 4 vCPUs (AMD EPYC).", "Together these used 2.2 vCPU-minutes."]}}